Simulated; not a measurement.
{"formula": "InBr3", "space_group": "R-3", "property": "point defect", "of": {"defect": "interstitial Cu"}, "method": {"name": "r²SCAN+rVV10 supercell at one k-point, searched from several starting structures in PBEsol, corrected for its size, and set against HSE06's band edges", "program": "VASP 6.6.1, with our DFT code for the band edges and the permittivity, and pydefect 0.10.1 for the correction", "known_error": "Twenty-nine levels of Ti to Cu, nearly all in tetrahedral semiconductors, were 0.2 eV from measured ones on average, but both in gaps of over 3.5 eV were 0.8 too high; formation energies were 0.5 eV off for Schottky and Frenkel pairs, nearly all in halides, and a like calculation of neutral oxygen vacancies was 0.8 eV off."}, "notes": ["Charges from +3 to −1 were calculated, in a supercell of 48 atoms whose images lie 12.0 Å apart. There, at one mean-value k-point, away from Γ, VASP relaxed 19 defect structures with PBEsol, and then, with r²SCAN+rVV10, the best at each charge that the defect held. A relaxation stops, often at its first step in the second functional, once it is predicted to gain under 4 meV more in the first or 8 meV in the second, and that gain is counted. One that runs out of steps may have up to 50 meV left. The size correction (after Kumagai and Oba) uses a static permittivity of 4.3 to 8.5 by axis.", "The remaining notes are on the crystal's structure and ground state.", "The gap of a halide in r²SCAN+rVV10 is typically 25 to 35% too narrow, by our tests."], "caution": "Some of these results are doubtful; see the notes after them.", "values": {"host_band_gap_eV": 3.81, "stable_charges": [2, 1, 0], "further_charges_may_be_stable": true, "transition_levels": [{"charges": "+2/+1", "above_valence_band_eV": 0.9, "below_conduction_band_eV": 2.9}, {"charges": "+1/0", "above_valence_band_eV": null, "below_conduction_band_eV": null}], "formation_energy_with_fermi_level_at_valence_band_top_eV": {"+3": -2.2, "+2": -2.6, "+1": -1.69, "0": null, "-1": 5.24}, "formation_energy_with_fermi_level_in_mid_gap_eV": 0.21, "growth_for_these_energies": {"favours_the_defect": "most", "chemical_potentials_from_elements_at_0_K_eV": {"Cu": 0.0}, "in_equilibrium_with": ["elemental Cu"]}, "unpaired_electrons": {"+2": 1, "+1": 0, "0": 1}, "capture_of_a_carrier": {"charge_before": 2, "captures": "electron", "zero_phonon_line_eV": 2.9, "relaxation_energy_eV": 0.6, "mean_phonon_energy_meV": 16, "huang_rhys_factor": null, "classical_barrier_to_nonradiative_capture_eV": null, "emission_peak_if_radiative_eV": 2.3, "emission_width_at_300_K_eV": 0.42}}, "structure": {"cell": {"a": 6.721, "c": 18.9}, "sites": [["In", "6c", 0, 0, 0.1662], ["Br", "18f", 0.0011, 0.3467, 0.418]], "relaxed_in": "r²SCAN+rVV10", "starting_structure": "a calculated one from the Open Quantum Materials Database"}, "ground_state": {"method": "r²SCAN+rVV10", "program": "our DFT code", "energy_above_hull_meV_per_atom": 0, "magnetic_order": "none"}, "notes_on_the_results": {"notes": ["Aligned by the mean electrostatic potential, HSE06's valence-band top lies 0.45 eV below r²SCAN+rVV10's, and its conduction-band bottom 0.19 eV above r²SCAN+rVV10's, whose gap is 3.17 eV with the supercell's settings. Unless it is said below, a deep level stays put while those edges move, so its depth changes by that edge's shift.", "It isn't known whether the defect can turn negative.", "At a charge of +1, it has 3 Br at 2.35 Å. At a charge of +2, with one unpaired electron and 54% of the atoms' spin on one Cu, it has 6 Br at 2.49 to 2.97 Å. At a charge of 0 the defect has the localised electron. 44% of its orbital is on one In, with 50% in all on six Br nearby. The In's 6 bonds to Br, of 2.66 to 2.80 Å, lengthen by between 0.14 and 0.19 Å.", "At a charge of −1 it or the atoms near it can rearrange, but the best such structure that was found misses being stable by 0.22 eV where it comes nearest: it has 4 Br at 2.38 to 2.64 Å and 2 In at 2.75 to 2.87 Å.", "At a charge of +2 the defect can capture an electron from the conduction-band bottom, which frees 2.90 eV. The atoms then move, by 12.0 amu^½ Å in mass-weighted distance, and give 0.60 eV to phonons, so the emission peaks at 2.30 eV. Of that relaxation, 0.16 eV is the correction for the cell's size, mostly for the ions' polarisation beyond it. The motion and its forces are only those within the cell. By the forces that set off that motion, the phonons' mean energy is 16 meV. That makes the band 0.23 eV wide at half its height in the cold, and 0.42 eV at 300 K. The classical barrier to capture and the Huang–Rhys factor are too sensitive to the small forces that were left on the initial structure to be given. Any error in HSE06's gap passes into these energies. Stiff modes rule the phonons' mean energy, so a Huang–Rhys factor made from it would be a lower bound. This isn't the light of a transition within Cu's own d or f shells, which wasn't calculated. The electron is taken from its band's edge, though by this method it first traps itself in this crystal, by 0.37 eV, which would lower the zero-phonon line by as much. In our tests in GaN, this method's emission peaks were 0.15 to 0.9 eV too low.", "Where Cu has a partly filled d or f shell, its levels are less sure, since r²SCAN misplaces such a shell. At a charge of −1, besides the usual starting structures, one of the structures began with this Cu in the void that it takes at a charge of +1, and one in another void that was used for the positive charges. No such starting structure gave a lower state that holds its charge.", "At a charge of 0 the electron is loosely trapped. In our tests such ones came out up to 1.1 eV deeper than in HSE06, so that charge's energy and levels aren't settled.", "These numbers aren't settled, and are only for information. With the Fermi level at the valence-band top, the formation energy came out at 1.21 eV at a charge of 0. A localised carrier's energy is from an orbital of the distorted cell without it, and moves with its band edge from r²SCAN to HSE06. Counted from the valence-band top, the runs put the level (+1/0) at 2.90 eV.", "With the Fermi level less than 1.69 eV above the valence-band top its energy is below zero, so it would form until it had pushed the Fermi level back.", "The size correction reaches 2.2 eV, so the energy at a charge of +3 is less sure. Each charge's spin was chosen at a k-point that splits degenerate levels, and in PBEsol unless another came close there, so a higher one may be the true one. Only its likeliest places were calculated, so a lower one may have been missed. Only the nearest neighbours are listed, so longer bonds may be left out. HSE06 often makes so wide a gap too narrow, by a few tenths of an eV or, in the widest, by over 2 eV, so levels may lie further from one edge or both than is given, and one just inside the true gap may be missed. The edges' error also passes into the formation energies of charged states, and of those with a shallow or localised carrier."]}, "run_times": {"this_property": ["Our DFT code, r²SCAN single point, 2 runs (8 atoms): 6 s (50 k-points) and 9 s (196 k-points) on 4 vCPUs (Intel Xeon).", "Our DFT code, r²SCAN single point with band energies, 4 runs (8 atoms): from 6 s (50 k-points, bands at 18 k-points) to 8 s (50 k-points, bands at 41 k-points) on 4 vCPUs (Intel Xeon), summing to 27 s.", "Our DFT code, HSE06 single point with band energies (8 atoms, 25 k-points, bands at 5 k-points): 52 s on 16 vCPUs (Intel Xeon).", "Our DFT code, r²SCAN DFPT Γ-point phonons, permittivity and Born charges with their ground state (8 atoms, 50 k-points, further k-points of its own for the field's response): 34 s on 16 vCPUs (Intel Xeon).", "pydefect, finite-size charge corrections, 28 runs: 1 to 6 s each on 4 vCPUs, summing to 75 s.", "Its runs, timed or not, include those on the perfect crystal, and any on an element, but not those behind its hull of competing phases."]}}